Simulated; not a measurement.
{"formula": "CoS2O6F2", "space_group": "P-3", "property": "effective masses", "method": {"name": "r²SCAN+U+rVV10 without spin–orbit coupling or phonons, as the bare bands' conductivity masses, averaged over each edge's carriers at 300 K", "program": "Our DFT code and BoltzTraP2 26.3.1"}, "notes": ["A carrier's mass is the harmonic mean over directions.", "The distance to the next band is the least at one k-point, among the states within 0.1 eV of the edge.", "A density-of-states mass is that of one band with both spins which would hold as many carriers.", "The moments are held in their order, which a real crystal may have lost at 300 K. Another order, even of nearly the same energy, can halve or double a heavy mass.", "Values are capped at 50 mₑ. A heavier mass is only rough, and the interpolation's noise can make it far too light.", "These masses can depend strongly on the U, and with the same U two codes differed by a quarter in one of our tests. Real carriers in such a crystal may hop as small polarons, which are left out.", "The remaining notes are on the crystal's structure and ground state.", "In our tests on oxides, the gap in r²SCAN with a U missed measured ones by 0.5 eV on average, and was about as often too wide as too narrow.", "r²SCAN+U+rVV10 can choose the wrong magnetic order, or give one to a crystal that really has none."], "caution": "Some of these results are doubtful; see the notes after them.", "values": {"electron_mass_mₑ": 20, "electron_masses_by_direction_mₑ": {"in the ab plane": 14, "along c": "over 50"}, "electron_density_of_states_mass_mₑ": 9.3, "effective_density_of_conduction_states_at_300_K_per_cm3": 7.2e+20, "conduction_bottom_at": "A", "distance_to_the_next_conduction_band_of_its_spin_eV": 0.97, "distance_to_the_conduction_bottom_of_the_other_spin_eV": 1.8, "hole_mass_mₑ": 6.3, "hole_masses_by_direction_mₑ": {"in the ab plane": 4.2, "along c": "over 50"}, "hole_density_of_states_mass_mₑ": 10, "effective_density_of_valence_states_at_300_K_per_cm3": 8.2e+20, "valence_top_at": "M", "distance_to_the_next_valence_band_of_its_spin_eV": 0.02, "distance_to_the_valence_top_of_the_other_spin_eV": 0.33}, "structure": {"cell": {"a": 4.958, "c": 6.661}, "sites": [["Co", "1a", 0, 0, 0], ["S", "2d", "1/3", "2/3", 0.2318], ["O", "6g", 0.0652, 0.3692, 0.1812], ["F", "2d", "1/3", "2/3", 0.4655]], "relaxed_in": "r²SCAN+U+rVV10 (U = 2.3 eV on Co)", "starting_structure": "a guess, made by putting other elements into another crystal's structure, and relaxing or resizing it with learned potentials"}, "ground_state": {"method": "r²SCAN+U+rVV10", "program": "our DFT code", "energy_above_hull_meV_per_atom": 0, "magnetic_order": "ferromagnetic", "kind_of_order_is_decided_in_this_method": false}, "repeats": [{"of": "a calculation of effective masses", "report": ["Carrier masses, on the structure that our DFT code relaxed, by BoltzTraP2 on VASP's bands in r²SCAN+U+rVV10 without spin–orbit coupling, whose gap is 3.56 eV. They are averaged over the carriers in all of a band edge's valleys at 300 K, with one relaxation time.", "Electrons, whose edge lies at A: 11.8 mₑ in the ab plane and 3100 along c, with a harmonic mean of 17.6. Their density-of-states mass, that of one band with both spins which would hold as many carriers as all their valleys do, is 8.66 mₑ. At the edge's own wavevector, the next band of its spin lies 1.34 eV higher. Among the states within 0.1 eV of the edge, that vertical distance falls to about 1.04 eV. The other spin's edge lies about 1.67 eV higher.", "Holes, whose edge lies at M: 5.40 mₑ in the ab plane and 360 along c, with a harmonic mean of 8.04. Their density-of-states mass, that of one band with both spins which would hold as many carriers as all their valleys do, is 11.4 mₑ. At the edge's own wavevector, the next band of its spin lies 0.29 eV lower. Among the states within 0.1 eV of the edge, that vertical distance falls to zero. The other spin's edge lies about 0.57 eV lower.", "A mass over 50 mₑ is only rough, and the interpolation's noise can make it far too light.", "Each run chooses its own uniform k-mesh, which here has 375 points, so part of any difference from another run may be the mesh's.", "These masses can depend strongly on the U, and with the same U two codes differed by a quarter in one of our tests. Real carriers in such a crystal may hop as small polarons, which are left out.", "VASP can't search for the lowest filling of the d orbitals, so it was started from the one that our DFT code found, and kept that."], "run_times": {"this_calculation": ["Our DFT code, r²SCAN+U+rVV10 single point, 4 runs (11 atoms, spin-polarised): from 7 s (36 k-points, light settings) to 10 s (81 k-points) on 4 vCPUs (AMD EPYC), summing to 33 s.", "Our DFT code, r²SCAN+U+rVV10 single point (11 atoms, 288 k-points, spin-polarised): 10 s on 16 vCPUs (AMD EPYC).", "Our DFT code, r²SCAN+U+rVV10 search for the lowest filling of the orbitals, 2 runs (11 atoms, 18 k-points, spin-polarised, light settings): 12 to 21 s each on 4 vCPUs (AMD EPYC).", "BoltzTraP2, band interpolation and Boltzmann transport (11 atoms, 3 bands, 374 irreducible k-points): 5 s on 4 vCPUs (Intel Xeon)."]}}], "notes_on_the_results": {"notes": ["Electrons, whose edge lies at A: 13.6 mₑ in the ab plane and 3700 along c, with a harmonic mean of 20.3. Their density-of-states mass, that of one band with both spins which would hold as many carriers as all their valleys do, is 9.35 mₑ. At the edge's own wavevector, the next band of its spin lies 1.24 eV higher. Among the states within 0.1 eV of the edge, that vertical distance falls to about 0.97 eV. The other spin's edge lies about 1.80 eV higher.", "Holes, whose edge lies at M: 4.24 mₑ in the ab plane and 270 along c, with a harmonic mean of 6.31. Their density-of-states mass, that of one band with both spins which would hold as many carriers as all their valleys do, is 10.2 mₑ. At the edge's own wavevector, the next band of its spin lies 0.37 eV lower. Among the states within 0.1 eV of the edge, that vertical distance falls to about 0.02 eV. The other spin's edge lies about 0.33 eV lower.", "The remaining notes are on the crystal's structure and ground state.", "The magnetic order is undecided, since the lowest states are too close to rank with confidence."], "on_the_method": {"known_error": "We have no test on magnets or on bands as narrow as its electrons' and holes', whose masses depend strongly on the functional and the U, and whose real carriers often hop as small polarons."}}, "run_times": {"this_property": ["Our DFT code, r²SCAN+U+rVV10 single point with band energies, 5 runs (11 atoms, 288 k-points, spin-polarised): from 9 s (bands at 50 k-points) to 23 s (bands at 320 k-points) on 16 vCPUs (AMD EPYC), summing to 83 s.", "BoltzTraP2, band interpolation and Boltzmann transport (11 atoms, 4 bands, 374 irreducible k-points): 8 s on 4 vCPUs (AMD EPYC).", "Together these used 23 vCPU-minutes."]}}